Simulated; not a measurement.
{"formula": "V2Co3Ga2", "space_group": "R-3m", "property": "orbital make-up of the electronic states", "method": {"name": "r²SCAN, with Löwdin's projections of the states", "program": "our DFT code", "known_error": "In our tests on 61 crystals, our DFT code and VASP agreed within 0.05 eV on a centre and 1 point on a share nine times in ten, but another choice of orbitals often changes a share by 10 to 60% of itself, and typically moves a centre by 0.1 eV, or by 0.3 for an early metal's d and 0.7 for a metal's p."}, "notes": ["Our DFT code projects the states on free atoms' orbitals, made orthogonal by Löwdin's method, and our own script averages over energy, so counts and shares are approximate.", "A shell's centre is the mean energy of the middle 80% of its filled states, over all its element's atoms, and its marks are the means around their 10% and 90% points. Its count includes its share of the bonds, so a formally empty shell has one too.", "Energies are from the Fermi level, and states are counted down to −12 eV, or −17 for V 3d, Ga 4s and Ga 4p. A shell may have gaps between its marks, so its centre is a mean and needn't be a level. Weight in a distant band can pull a mark far out, and the centre too.", "Densities of states are of both spins, and are converged to about 5%, except beside narrow peaks and in dips. Those at the Fermi level are averaged over about 0.1 eV, so beside a steep edge they take in its tail.", "The rest of the states lies in shells that aren't named, such as most elements' outer s, or in no orbital, as between the atoms. Most metals' empty p shells aren't projected on, so their neighbours' counts and shares take in part of that weight.", "The remaining notes are on the crystal's structure and ground state.", "r²SCAN puts the magnetic metals Cr, Fe and Co too low in energy beside many of their compounds, so one that has been made can seem unstable, most of all where that element is among its competing phases.", "r²SCAN can give a metal moments that are too large, or that the real one lacks, and can choose the wrong order."], "structure": {"cell": {"a": 4.02, "c": 19.165}, "sites": [["V", "6c", 0, 0, 0.3827], ["Co", "3a", 0, 0, 0], ["Co", "6c", 0, 0, 0.2609], ["Ga", "6c", 0, 0, 0.1302]], "relaxed_in": "r²SCAN", "starting_structure": "a calculated one from the Alexandria database"}, "values": {"filled_shells": {"V 3d": {"electrons_per_atom": 3.9, "centre_eV": -2.44, "lower_mark_eV": -4.6, "upper_mark_eV": -0.6}, "Co 3d": {"electrons_per_atom": 7.9, "centre_eV": -2.44, "lower_mark_eV": -4.2, "upper_mark_eV": -1.1}, "Ga 4s": {"electrons_per_atom": 1.1, "centre_eV": -7.32, "lower_mark_eV": -9.9, "upper_mark_eV": -3.2}, "Ga 4p": {"electrons_per_atom": 2.5, "centre_eV": -3.77, "lower_mark_eV": -7.8, "upper_mark_eV": -1.0}}, "states_at_the_fermi_level_per_eV_per_atom": 0.37, "mean_states_per_eV_per_atom_in_ranges_from_the_fermi_level": {"−1.5 to 0 eV": 0.79, "−0.3 to 0 eV": 0.4, "0 to 0.3 eV": 0.36, "0 to 1.5 eV": 1.12}, "shares_at_the_fermi_level_percent": {"V 3d": 37, "Co 3d": 37, "Ga 4p": 15, "Ga 4s": 1, "the rest": 10}, "states_at_the_fermi_level_per_eV_per_atom_of_its_element": {"V 3d": 0.48, "Co 3d": 0.32, "Ga 4s": 0.012, "Ga 4p": 0.19}}, "ground_state": {"method": "r²SCAN", "program": "our DFT code", "energy_above_hull_meV_per_atom": 128, "magnetic_order": "ferrimagnetic"}, "notes_on_the_results": {"notes": ["Within 1.5 eV of the Fermi level the density of states, per eV and atom and averaged over about 0.1 eV, is highest (1.92) at +0.75 eV. Within 1.5 eV of the Fermi level it is lowest (0.14) at +0.40 eV."]}, "run_times": {"this_property": ["Our DFT code, r²SCAN single point with density of states (7 atoms, 10×10×10 k-mesh, 19×19×19 k-mesh for the density of states, spin-polarised): 87 s on 16 vCPUs (Intel Xeon)."]}}